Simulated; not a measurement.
{"formula": "Li16Ta2ON8", "space_group": "R-3", "property": "band gap", "method": {"name": "HSE06, without phonons or spin–orbit coupling, but for the values that name the coupling", "program": "dft"}, "notes": ["HSE06's band edges were sought on its k-mesh, at points where the ground state's bands lie at or near their edges, and where its own levels pointed to a narrower gap. So a place that symmetry doesn't fix is usually taken from those bands, and is only rough.", "The change that spin–orbit coupling makes to the gap is from HSE06 made self-consistent with it.", "Coordinates of k are in the reciprocal axes of the conventional cell."], "structure": {"cell": {"a": 5.939, "c": 25.298}, "sites": [["Li", "6c", 0, 0, 0.0775], ["Li", "6c", 0, 0, 0.4174], ["Li", "18f", 0.0076, 0.3676, 0.3097], ["Li", "18f", 0.0239, 0.3898, 0.8085], ["Ta", "6c", 0, 0, 0.2494], ["O", "3a", 0, 0, 0], ["N", "6c", 0, 0, 0.3265], ["N", "18f", 0.0011, 0.3119, 0.2246]], "relaxed_in": "r²SCAN", "starting_structure": "a calculated one from the Materials Project"}, "values": {"band_gap_eV": 4.5, "gap_type": "indirect", "valence_top_at": "near k = (0.51, −0.25, 1.35)", "conduction_bottom_at": "zone-boundary point k = (0, 0.5, 1)", "least_direct_gap_eV": 4.6, "least_direct_gap_at": "near k = (0, 0.48, 1.16)", "band_gap_with_spin_orbit_eV": 4.5, "least_direct_gap_with_spin_orbit_eV": 4.59}, "ground_state": {"method": "r²SCAN", "program": "dft", "energy_above_hull_meV_per_atom": 0, "band_gap_eV": 3.95, "band_gap_with_spin_orbit_eV": 3.94, "magnetic_order": "none"}, "notes_on_the_results": {"on_the_method": {"known_error": "In our tests on 35 oxides of early transition metals to which it gave over 4 eV, HSE06's gap was always wider than the measured one, mostly an edge of absorption, by 1.0 eV on average."}}, "run_times": {"this_property": ["HSE06 single point with band energies, 2 runs (27 atoms): 12 s (16 k-points, bands at 2 k-points) and 19 s (25 k-points, bands at 5 k-points) on 16 vCPUs (AMD EPYC).", "HSE06+SOC single point with band energies (27 atoms, 16 k-points, bands at 2 k-points): 95 s on 16 vCPUs (AMD EPYC).", "Together these used 34 vCPU-minutes."]}}